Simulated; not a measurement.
{"fragment": "H", "formula": "H", "covered_by": "CH3O*, 12 in the cell, or 7.8 a nm²", "face": "NbSi₂(10-12)", "about": "Part of a network of reactions for the thermal atomic layer deposition of NbSi2 on itself. The slab was cut from the crystal at rev-vdW-DF2's lattice (a = 4.810, c = 6.607 Å), and is 7.6 Å thick, with its lowest 52% of atoms held and Si outermost. In rev-vdW-DF2 it had the lowest surface energy, by only 1 to 3%, of 24 endings of 6 low-index faces that aren't polar, each in its smallest cell, at chemical potentials midway between those of the film's equilibria with its two neighbouring solids. In rev-vdW-DF2's tests of this slab with Cl, CO and an adatom, a finer k-mesh than the energies' moved an energy of adsorption by up to 0.006 eV (0.5%), a wider cell (where the site was the same) by 0.01 eV (1.0%), and more held layers by 0.03 eV (2.5%), where the percentages are of those energies' mean size.", "method": "Plane-wave PAW DFT in our DFT code. rev-vdW-DF2 made the structures and vibrations, from starts that learned potentials proposed, and r²SCAN+rVV10, optB88-vdW and RPBE are single points on those structures. optB88-vdW is close kin to rev-vdW-DF2, so their agreement shows little. RPBE has no dispersion, so it binds large fragments too weakly, to the slab and to each other. A star marks what is adsorbed. Energies are electronic, with no zero-point energy unless they say so. PET-MAD ran with D3 dispersion. The slab is Nb27Si60, with its lowest 45 atoms held, in a cell of 1.53 nm² by 25 Å, with a dipole correction. Its k-mesh is 2×2 shifted for structures and 3×3 shifted for energies, which are extrapolated from a Gaussian smearing of 0.2 eV. Each energy had a search for lower electronic states. rev-vdW-DF2's also tested for a magnet, and the other methods have spin only where it found one. In a bond or a structure the slab's atoms are marked (s) and the layer's (l), and z is from the slab's highest atom under the layer alone. Atoms count as bonded within 1.22 times the sum of their covalent radii plus 0.1 Å, and hollows of different stacking aren't told apart. Wavenumbers are with the slab held still, so by the reduced mass the stretch of a bond to one of its atoms is too low, by up to about half where that atom is much the lighter. The layer is held still too, so the stretch of a heavy atom's bond to one of its light atoms can be several times too low. The layer's copies are spectators, and whatever the equation names is added to them. Every structure has that same count, which stay whole on the slab but are arranged anew, and its energy is taken against the layer alone, as its own search arranged it, which needn't be the lowest way. What is added can squeeze the spectators into the rest of a small cell, which can cost more than on a wide face at this coverage. Only a metal atom that is added, bare or in a complex, may bond to spectators, and not if one of its ligands is their like. Any other bond to one counts as another species, and so as another step. Whether such a layer would form, or last at a process's temperature, isn't tested here.", "the_layer_alone_in_rev-vdW-DF2": {"copies_by_their_bonds": {"O to 1 Nb and 1 Si": 9, "O to 1 Si": 3}, "it_rebuilds_the_face": "It moves atoms of the slab by up to about 1.1 Å."}, "known_errors": ["Against 9 binding energies of H, O and small molecules on Ru, Rh and Ir, derived from measurements, the mean absolute error was 0.33 eV (29% of the mean size) in rev-vdW-DF2, 0.49 (43%) in r²SCAN+rVV10, 0.33 (29%) in optB88-vdW and 0.29 (25%) in RPBE. In rev-vdW-DF2, all of them were too strong. RPBE's error is mostly that of NH₃ and two alkanes, which it binds too weakly or not at all. In rev-vdW-DF2, 7 differences between them of over 0.2 eV (0.61 on average) were 25% off, and 100% had the right sign. So rev-vdW-DF2 missed our pass mark (0.2 eV and 25%, with differences under 50% off and 85% right in sign). Trends between faces are barely tested. No measured case had a halogen, a precursor or a large ligand, or was on Mo or a compound.", "That check is of clean faces. Among spectators only two values were checked, water's binding among O on Ru and CO's barrier to burning among O on Rh (with 0.44 of a layer, against the measured 0.5), and the mean absolute error was 0.18 eV (20% of the mean size) in rev-vdW-DF2, 0.33 (37%) in r²SCAN+rVV10, 0.18 (21%) in optB88-vdW and 0.27 (30%) in RPBE. These are too few for a pass.", "A lower arrangement may exist. A fragment that is no step's reactant has seldom had such a start.", "Of 161 random states and tops on covered faces, a search twice as long from another seed found one lower by over 0.1 eV for 29 (18%), by 1.12 eV at most, and only a higher one for 25. It found one for 1 of the 2 that had none.", "In 14 random cases with no spin in the narrower cells, VASP's r²SCAN+rVV10 gave the saddles' heights over their two ends within 0.008 eV of this program's on average (1.0% of their mean size), and 0.04 eV at worst."], "search": "The learned potential PET-MAD relaxed 118 starts, and then 64 changes to the lowest. Some were set aside, as one of the slab's atoms left its site (1 start). Another learned potential relaxed the lowest again. DFT relaxed 5 of the proposed structures.", "reaction": "0.5 H2(g) → H*", "its_energy_eV": {"covered": {"rev-vdW-DF2": -0.13, "r²SCAN+rVV10": -0.17, "optB88-vdW": -0.11, "RPBE": 0.04, "range": "0.21 eV, 187% of their mean size (0.06 eV without RPBE)", "signs": "differ, but only by RPBE's"}, "clean": {"rev-vdW-DF2": -0.45, "r²SCAN+rVV10": -0.54, "optB88-vdW": -0.42, "RPBE": -0.32}}, "rise_from_the_clean_face_eV": {"rev-vdW-DF2": 0.33, "r²SCAN+rVV10": 0.37, "optB88-vdW": 0.31, "RPBE": 0.35, "range": "0.06 eV, 18% of their mean size (0.06 eV without RPBE)", "signs": "agree"}, "in_rev-vdW-DF2": {"bonded": "H to 1 Nb and 1 Si", "bonded_on_the_clean_face": "H to 1 Nb and 1 Si", "bonds_to_the_slab_Å": {"H1–Si(s)": [1.74], "H1–Nb(s)": [1.9]}, "bader_charge_e": -0.52, "work_function_eV": {"the_layer_alone": 2.75, "with_it": 2.74}, "wavenumbers_cm-1": "637 1036 1425", "to_the_nearest_spectators_Å": ["H1–H(l) 2.27", "H1–O(l) 2.49", "H1–O(l) 2.64"], "structure_Å": "H1 0.00 0.00 -0.12; Nb(s) 0.80 0.89 -1.60; Si(s) -1.53 -0.07 -0.94; H(l) 0.31 -1.00 1.89; O(l) -2.13 -1.26 0.17; O(l) 1.15 2.36 0.16"}, "notes_on_the_results": {"doubts": ["H*, with the layer, moves an atom of the slab by about 1.09 Å, so it doesn't simply lie on the face as that was cut."]}, "run_times": ["a search for a fragment's layers with the learned potential PET-MAD (197 atoms): 9,747 s on 16 vCPUs (AMD EPYC).", "anneals by molecular dynamics, and relaxations with a learned potential, and not DFT (147 atoms): 68 s on one shared H100.", "relaxations with a learned potential, and not DFT, 2 runs (147 to 148 atoms): 2 s each on one shared H100.", "rev-vdW-DF2 relaxation of a slab in our DFT code, 9 runs (147 to 148 atoms): 100 to 349 s each on 16 vCPUs (AMD EPYC, Intel Xeon).", "rev-vdW-DF2 single point on a slab in our DFT code, with a search for lower electronic states, 3 runs (147 to 148 atoms): 52 to 472 s each on 16 vCPUs (AMD EPYC).", "a search for a fragment's poses with the learned potential PET-MAD (88 atoms): 64 s on 16 vCPUs (AMD EPYC).", "a search for a fragment's poses among spectators with the learned potential PET-MAD (148 atoms): 974 s on 16 vCPUs (Intel Xeon).", "r²SCAN+rVV10 single point on a slab in our DFT code, with a search for lower electronic states, 2 runs (147 to 148 atoms): 145 to 360 s each on 16 vCPUs (AMD EPYC).", "optB88-vdW single point on a slab in our DFT code, with a search for lower electronic states, 2 runs (147 to 148 atoms): 54 to 86 s each on 16 vCPUs (AMD EPYC).", "RPBE single point on a slab in our DFT code, with a search for lower electronic states, 2 runs (147 to 148 atoms): 63 to 70 s each on 16 vCPUs (AMD EPYC, Intel Xeon).", "rev-vdW-DF2 force constants of an adsorbate by finite differences in our DFT code (148 atoms): 293 s on 16 vCPUs (Intel Xeon)."]}